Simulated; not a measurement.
{"formula": "Zn3Sn2O7", "space_group": "Cmc2_1", "property": "Pockels effect", "method": {"name": "r²SCAN perturbation theory for χ⁽²⁾, the Raman tensors, the Born charges and the vibrations at Γ, in a clamped cell at 0 K and at low optical frequency", "program": "The DFT code, with our own scripts for combining those by Veithen, Gonze and Ghosez's formula", "known_error": "The error of these figures isn't known, since our tests against measurement counted no such run."}, "notes": ["r²SCAN can make the gap of an oxide of Zn far too narrow and the electrons' response too large, as in our tests it made ZnO's d₃₃ three times what Zu et al. (arXiv:2304.14532) measured.", "Where a cation has a lone pair, as Pb, Bi and Sn can, r²SCAN can greatly overstate the polar distortion, as it did in PbTiO₃ and Sn₂P₂S₆.", "The values leave out spin–orbit coupling.", "The remaining notes are on the crystal's structure and ground state.", "The gap of an oxide of Zn, Cd, In or tetravalent Sn in r²SCAN is often half the real one."], "caution": "Some of these results are doubtful; see the notes after them.", "values": {"largest_r_pm_per_V": null, "largest_n3r_pm_per_V": null, "largest_n3r_over_the_permittivity_along_the_field_pm_per_V": null}, "structure": {"cell": {"a": 18.785, "b": 5.327, "c": 5.312}, "sites": [["Zn", "4a", 0, 0.2465, 0], ["Zn", "8b", 0.2045, 0.2764, 0.0667], ["Sn", "8b", 0.1038, 0.2473, 0.5294], ["O", "4a", 0, 0.1204, 0.6242], ["O", "8b", 0.0745, 0.4185, 0.2014], ["O", "8b", 0.1358, 0.0826, 0.8558], ["O", "8b", 0.2056, 0.3692, 0.4386]], "relaxed_in": "r²SCAN", "starting_structure": "a calculated one from the Alexandria database"}, "ground_state": {"method": "r²SCAN", "program": "dft", "energy_above_hull_meV_per_atom": 55, "magnetic_order": "none"}, "notes_on_the_results": {"notes": ["This run failed a check, so its figures are only in these notes, as calculated, and aren't given as values. A polar vibration, at 27 cm⁻¹, is too near zero to tell whether the crystal would distort, since for such a vibration a real frequency under 27 cm⁻¹ can't be told from an imaginary one. That vibration's kinetic energy is 55% O, 29% Sn and 16% Zn. The polar vibrations' springs are so weak, above all that of the one at 27 cm⁻¹, that an error of 0.06 eV/Å² in the force constants could change the result by more than a quarter.", "The electrons' response keeps r²SCAN's own gap, which is about 1.9 eV on its k-mesh, though a mesh can miss the band edges. The cell is clamped, as above its acoustic resonances, so the part that a piezoelectric strain adds is left out.", "r in pm/V, with its electrons' and its ions' parts in brackets, and x, y and z along a, b and c: r₅₁ = +2.89 (−0.22, +3.11), r₂₃ = −0.91 (−0.24, −0.67), r₁₃ = −0.49 (−0.22, −0.27), r₄₂ = −0.25 (−0.24, −0.02), r₃₃ = +0.16 (+0.41, −0.25), and symmetry gives the rest.", "The largest coefficient for any polarisation of the light and direction of the field is 2.90 pm/V, for light polarised at θ = 45° from z and φ = 0° from x, and a field at θ = 87° from z and φ = 180° from x. The clamped permittivity along that field is 146.", "Of that coefficient, taken as positive, the electrons give −0.22 pm/V and the ions +3.12. The ions' largest part comes from the vibration at 27 cm⁻¹ (+3.04 pm/V, with its kinetic energy 55% on O, 29% on Sn and 16% on Zn). With the force constants stiffer by an assumed error of 0.06 eV/Å², the largest r would be about 1.48 pm/V. With them as much softer, it could change far more.", "The electrons' refractive index n at low frequency is 2.096 for light polarised along a, 2.098 along b and 2.115 along c. A field E changes the refractive index n by −n³rE/2.", "The product n³r reaches 27.0 pm/V, for about the same light and field as r.", "The ratio of n³r to the clamped permittivity along the field reaches 0.51 pm/V, for light polarised along b and a field along c. There n is 2.098, the clamped permittivity is 16.3, and r is 0.91 pm/V, of which the electrons give +0.24 pm/V and the ions +0.67. The ions' largest parts come from the vibrations at 347 cm⁻¹ (+0.53 pm/V, with its kinetic energy 82% on O and 12% on Zn) and 86 cm⁻¹ (+0.44 pm/V, with 59% on Zn, 22% on O and 20% on Sn)."]}, "run_times": {"this_property": ["r²SCAN DFPT Raman tensors and χ⁽²⁾ with their ground state (24 atoms, 36 k-points, 243-point k-mesh for the density and further k-points of its own for the field's response): 10 min on 16 vCPUs (Intel Xeon).", "r²SCAN DFPT Γ-point phonons, permittivity and Born charges with their ground state (24 atoms, 75 k-points, further k-points of its own for the field's response): 19 min on 4 vCPUs (Intel Xeon Platinum 8124M).", "r²SCAN DFPT Γ-point phonons with their ground state (24 atoms, 224 k-points): 4.6 min on 16 vCPUs (Intel Xeon 6975P-C).", "Together these used 5.3 vCPU-hours."]}}